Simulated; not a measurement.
{"formula": "Ba3CrO6", "space_group": "Cmc2_1", "property": "phonon spectrum", "method": {"name": "harmonic phonons by finite displacements in r²SCAN", "program": "The DFT code for the forces and phonopy 4.13 for the interpolation, with our own scripts for the force constants and sums", "known_error": "In our tests of r²SCAN on insulators without moments, the highest optical frequency at Γ, without any longitudinal shift, was typically 1.3% from the measured one (91 crystals) and the entropy at 298 K 1.2% (62), with nine in ten within about 6 and 4%, but one soft polar mode was 30% too low."}, "notes": ["The force constants are from frozen waves at 6 distinct wavevectors, on a superlattice that is at least 12 Å across.", "The LO–TO splitting is from Born charges and ε∞ found by perturbation theory with r²SCAN.", "The optical frequencies at Γ are without the shift of the longitudinal modes.", "The sums over the modes are given whether or not the crystal survives to each temperature, and leave out anharmonicity and thermal expansion.", "An instability between the calculated wavevectors could be missed, as could a weak one to a uniform strain.", "The Debye temperature is that of a Debye spectrum with the same mean frequency, and can lie far from the usual one, which rests on the sound waves.", "The dispersion's lines are in the reciprocal axes of the conventional cell, and run from Γ up to the wave that doubles the primitive cell. A point with * is interpolated, which is least sure for the lowest branches, and can make a real mode imaginary. At ζ = 0 the longitudinal modes have their shift for that direction.", "Wavevectors q are in the reciprocal axes of the conventional cell. After ≡ comes the shortest equivalent one."], "values": {"has_imaginary_modes": false, "highest_frequency_cm-1": 932, "optical_frequencies_at_gamma_cm-1": [35, 50, 57, 64, 65, 67, 74, 82, 86, 91, 92, 92, 92, 96, 97, 99, 104, 107, 115, 135, 139, 148, 154, 156, 158, 159, 167, 203, 224, 260, 269, 292, 302, 302, 326, 342, 342, 356, 359, 365, 384, 393, 397, 406, 406, 411, 427, 438, 473, 864, 873, 886, 894, 895, 903, 914, 917], "highest_longitudinal_frequency_at_gamma_cm-1": 931, "frequencies_at_zone_boundary_cm-1": {"q = (1/2, 1/2, 0)": [27, 32, 37, 39, 54, 62, 66, 69, 71, 74, 79, 80, 89, 90, 91, 92, 92, 101, 105, 107, 113, 123, 123, 138, 149, 150, 158, 159, 164, 168, 203, 224, 260, 274, 293, 301, 302, 341, 346, 347, 361, 361, 387, 387, 396, 397, 398, 403, 417, 431, 457, 460, 867, 872, 887, 897, 908, 909, 918, 921], "q = (1, 0, 0) ≡ (0, 1, 0)": [30, 31, 45, 51, 56, 58, 66, 68, 72, 76, 79, 85, 86, 90, 92, 94, 97, 102, 103, 104, 110, 119, 123, 136, 142, 158, 162, 163, 165, 167, 203, 225, 260, 267, 292, 301, 302, 337, 343, 347, 359, 362, 387, 389, 391, 394, 397, 407, 410, 440, 448, 468, 867, 872, 894, 899, 899, 905, 924, 924], "q = (0, 0, 1/2)": [36, 36, 45, 45, 54, 54, 69, 69, 71, 71, 78, 78, 85, 85, 90, 90, 93, 93, 102, 102, 105, 105, 146, 146, 149, 149, 157, 157, 159, 159, 246, 246, 270, 270, 284, 284, 339, 339, 355, 355, 384, 384, 389, 389, 391, 391, 405, 405, 415, 415, 432, 432, 869, 869, 890, 890, 905, 905, 930, 930], "q = (1/2, 1/2, 1/2)": [40, 40, 49, 49, 56, 56, 66, 66, 75, 75, 83, 83, 84, 84, 86, 86, 92, 92, 103, 103, 107, 107, 145, 145, 146, 146, 158, 158, 163, 163, 247, 247, 272, 272, 286, 286, 342, 342, 354, 354, 386, 386, 389, 389, 397, 397, 402, 402, 406, 406, 426, 426, 869, 869, 891, 891, 902, 902, 932, 932], "q = (1, 0, 1/2)": [40, 40, 48, 48, 62, 62, 68, 68, 72, 72, 80, 80, 84, 84, 90, 90, 92, 92, 98, 98, 122, 122, 141, 141, 144, 144, 160, 160, 165, 165, 246, 246, 273, 273, 285, 285, 344, 344, 355, 355, 384, 384, 394, 394, 394, 394, 402, 402, 404, 404, 417, 417, 870, 870, 892, 892, 907, 907, 928, 928]}, "dispersion_cm-1": {"(ζ, 0, 0)": {"ζ = 0": [0, 0, 0, 35, 50, 57, 64, 65, 67, 74, 82, 86, 91, 92, 92, 96, 97, 99, 100, 107, 115, 119, 135, 139, 148, 154, 158, 158, 159, 167, 203, 224, 260, 269, 293, 302, 302, 342, 342, 356, 359, 362, 384, 390, 393, 397, 406, 406, 427, 428, 438, 473, 864, 873, 886, 895, 903, 914, 917, 923], "ζ = 1/2*": [29, 30, 39, 48, 48, 58, 65, 67, 68, 76, 78, 82, 87, 92, 93, 94, 95, 100, 103, 111, 113, 116, 125, 138, 145, 156, 158, 159, 161, 168, 203, 224, 260, 271, 293, 301, 302, 342, 347, 361, 361, 366, 374, 387, 393, 397, 398, 402, 411, 444, 454, 460, 866, 872, 887, 897, 907, 911, 914, 924], "ζ = 1": [30, 31, 45, 51, 56, 58, 66, 68, 72, 76, 79, 85, 86, 90, 92, 94, 97, 102, 103, 104, 110, 119, 123, 136, 142, 158, 162, 163, 165, 167, 203, 225, 260, 267, 292, 301, 302, 337, 343, 347, 359, 362, 387, 389, 391, 394, 397, 407, 410, 440, 448, 468, 867, 872, 894, 899, 899, 905, 924, 924]}, "(0, ζ, 0)": {"ζ = 0": [0, 0, 0, 35, 50, 57, 65, 66, 67, 74, 86, 87, 92, 92, 92, 95, 97, 99, 103, 104, 107, 115, 136, 142, 148, 154, 156, 158, 167, 167, 203, 224, 260, 269, 292, 302, 302, 326, 342, 345, 359, 365, 381, 384, 393, 406, 406, 411, 411, 427, 438, 480, 871, 873, 894, 895, 903, 910, 917, 917], "ζ = 1/2*": [20, 21, 41, 41, 48, 61, 63, 67, 72, 78, 79, 84, 89, 90, 91, 96, 96, 99, 104, 105, 111, 116, 130, 138, 147, 156, 159, 159, 167, 168, 203, 224, 260, 267, 292, 302, 302, 331, 342, 346, 359, 364, 382, 388, 394, 399, 403, 406, 409, 439, 439, 475, 869, 873, 894, 895, 903, 907, 921, 921], "ζ = 1": [30, 31, 45, 51, 56, 58, 66, 68, 72, 76, 79, 85, 86, 90, 92, 94, 97, 102, 103, 104, 110, 119, 123, 136, 142, 158, 162, 163, 165, 167, 203, 225, 260, 267, 292, 301, 302, 337, 343, 347, 359, 362, 387, 389, 391, 394, 397, 407, 410, 440, 448, 468, 867, 872, 894, 899, 899, 905, 924, 924]}, "(0, 0, ζ)": {"ζ = 0": [0, 0, 0, 35, 50, 62, 64, 65, 67, 74, 82, 89, 91, 92, 92, 96, 96, 99, 99, 104, 107, 115, 135, 139, 150, 155, 156, 158, 159, 167, 213, 224, 260, 269, 292, 302, 326, 341, 342, 356, 359, 365, 384, 393, 397, 405, 406, 406, 411, 428, 438, 473, 864, 873, 886, 894, 897, 914, 917, 931], "ζ = 1/4*": [23, 23, 37, 51, 51, 59, 62, 63, 67, 74, 81, 82, 87, 87, 92, 92, 96, 97, 100, 102, 103, 118, 133, 147, 149, 156, 157, 158, 159, 161, 231, 233, 258, 272, 295, 296, 338, 338, 340, 358, 367, 368, 386, 392, 395, 404, 405, 409, 410, 420, 431, 458, 866, 872, 887, 894, 897, 913, 920, 932], "ζ = 1/2": [36, 36, 45, 45, 54, 54, 69, 69, 71, 71, 78, 78, 85, 85, 90, 90, 93, 93, 102, 102, 105, 105, 146, 146, 149, 149, 157, 157, 159, 159, 246, 246, 270, 270, 284, 284, 339, 339, 355, 355, 384, 384, 389, 389, 391, 391, 405, 405, 415, 415, 432, 432, 869, 869, 890, 890, 905, 905, 930, 930]}}, "density_of_states": {"bin_width_cm-1": 50, "percent_of_modes": [7, 24, 12, 8, 3, 6, 6, 12, 8, 1, 0, 0, 0, 0, 0, 0, 0, 7, 6]}, "mean_frequency_cm-1": 298, "mean_frequency_by_element_cm-1": {"Ba": 100, "Cr": 434, "O": 374}, "debye_temperature_of_the_mean_frequency_K": 571, "widest_gap_cm-1": 384, "branch_groups": [{"branches": 30, "range_cm-1": [0, 168], "kinetic_energy_percent": {"Ba": 58, "O": 33}}, {"branches": 22, "range_cm-1": [203, 480], "kinetic_energy_percent": {"O": 92}}, {"branches": 2, "range_cm-1": [864, 873], "kinetic_energy_percent": {"O": 91}}, {"branches": 6, "range_cm-1": [886, 932], "kinetic_energy_percent": {"O": 69, "Cr": 31}}], "zero_point_energy_meV_per_atom": 55.4, "vibrational_free_energy_meV_per_atom": {"50 K": 55, "100 K": 50, "200 K": 33, "298 K": 7, "600 K": -110, "1000 K": -321}, "vibrational_entropy_J_per_K_mol_atoms": {"50 K": 4.5, "100 K": 11.1, "200 K": 21.5, "298 K": 29.1, "600 K": 44.4, "1000 K": 56.6}, "isochoric_heat_capacity_J_per_K_mol_atoms": {"50 K": 7.1, "100 K": 12.2, "200 K": 17.6, "298 K": 20.2, "600 K": 23.3, "1000 K": 24.3}, "isochoric_specific_heat_at_298_K_J_per_g_K": 0.362, "mean_on_site_force_constant_N_per_m": {"Ba": 110, "Cr": 976, "O": 196}, "rms_displacement_along_one_axis_at_298_K_Å": {"Ba": 0.116, "Cr": 0.117, "O": 0.154}, "rms_displacement_along_one_axis_at_0_K_Å": {"Ba": 0.041, "Cr": 0.046, "O": 0.072}, "rms_displacement_by_axis_at_298_K_Å": {"Ba": {"a": 0.116, "b": 0.121, "c": 0.112}, "Cr": {"a": 0.12, "b": 0.11, "c": 0.121}, "O": {"a": 0.156, "b": 0.15, "c": 0.155}}}, "structure": {"cell": {"a": 10.083, "b": 12.743, "c": 6.285}, "sites": [["Ba", "4a", 0, 0.0964, 0], ["Ba", "8b", 0.206, 0.4017, 0.0157], ["Cr", "4a", 0, 0.3142, 0.5646], ["O", "4a", 0, 0.3038, 0.3037], ["O", "4a", 0, 0.4385, 0.6426], ["O", "8b", 0.1315, 0.2579, 0.6694], ["O", "8b", 0.1624, 0.0046, 0.2599]], "relaxed_in": "r²SCAN", "starting_structure": "a calculated one from the Alexandria database"}, "ground_state": {"method": "r²SCAN", "program": "dft", "energy_above_hull_meV_per_atom": 18, "magnetic_order": "none"}, "notes_on_the_results": {"notes": ["The zone's boundary is listed only where a wave doubles the cell. The softest mode there has 80% of its kinetic energy on Ba and 15% on O.", "The remaining notes are on the crystal's structure and ground state.", "At its size, the gap in r²SCAN is typically 20 to 40% too narrow, by our tests, and can be under half the real one."]}, "run_times": {"this_property": ["r²SCAN single point, 146 runs: from 22 s (20 atoms, 128 k-points) to 80 s (40 atoms, 4×4×4 k-mesh) on 16 vCPUs (AMD EPYC), summing to 2.0 h.", "r²SCAN DFPT permittivity and Born charges with their ground state (20 atoms, 54 k-points, further k-points of its own for the field's response): 52 s on 16 vCPUs (AMD EPYC).", "phonopy, phonon spectrum and thermal properties from given force constants (20 atoms): 3 s on 4 vCPUs (AMD EPYC).", "phonopy, phonon density of states from given force constants (20 atoms): 2 s on 4 vCPUs (AMD EPYC).", "phonopy, phonon dispersion from given force constants (20 atoms): 2 s on 4 vCPUs (AMD EPYC).", "Together these used 32 vCPU-hours."]}}